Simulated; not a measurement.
{"formula": "Sr2ScNpS6", "space_group": "P2_1/c", "property": "electric field gradients and quadrupole couplings", "method": {"name": "r²SCAN", "program": "dft", "known_error": "In our tests on 74 crystals, none a known magnet or with a U, 83 quadrupole couplings lay typically 10% from the measured ones, but small ones can be far off, and in four salts with nearly degenerate d orbitals Fe's Mössbauer splittings were mostly 1.6 to 3 times too large."}, "notes": ["The gradients are for atoms at rest. Vzz is the tensor's principal value of largest size. A coupling is the size of eQVzz/h, for the isotope's tabulated quadrupole moment Q (Stone, IAEA, INDC(NDS)-0833, 2021). A site's number counts its element's sites in the structure's order.", "Spin–orbit coupling is left out, which can move the gradients at and beside Np. In our tests it moved some heavy elements' by next to nothing, and Bi's in Bi₂Se₃ by over half.", "The remaining notes are on the crystal's structure and ground state.", "A partly filled 5f shell has several states in r²SCAN, and a calculation can end in one that is up to 0.1 eV per atom above the lowest, with another gap and another ranking of the magnetic orders.", "The ground state's moments on neptunium are the spins alone, without the orbital moments that spin–orbit coupling brings. The real moments on neptunium, and their order, may be quite different, or they may vanish.", "r²SCAN puts the filled 5f levels of neptunium too high and the empty ones too low, so the real gap may be much wider than r²SCAN's.", "With spin–orbit coupling a gap in r²SCAN is usually too narrow, so it needn't be nearer the real one than the gap without.", "r²SCAN can choose the wrong magnetic order, or give one to a crystal that really has none."], "caution": "Some of these results are doubtful; see the notes after them.", "structure": {"cell": {"a": 6.801, "b": 7.277, "c": 11.96, "beta": 124.2}, "sites": [["Sr", "4e", 0.2228, 0.0792, 0.7487], ["Sc", "2a", 0, 0, 0], ["Np", "2d", 0.5, 0, 0.5], ["S", "4e", 0.1393, 0.1974, 0.4478], ["S", "4e", 0.2549, 0.6948, 0.4484], ["S", "4e", 0.3497, 0.0258, 0.2481]], "relaxed_in": "r²SCAN", "starting_structure": "a calculated one from the Alexandria database"}, "values": {"sites": {"Sr": {"Vzz_1e21_V_per_m2": -2.98, "asymmetry": 0.18, "isotope": "87Sr", "quadrupole_coupling_size_MHz": 22.0, "highest_NQR_line_MHz": 3.65}, "Sc": {"Vzz_1e21_V_per_m2": 1.17, "asymmetry": 0.46, "Vzz_axis": "at 87° to its shortest bond (to S)", "isotope": "45Sc", "quadrupole_coupling_size_MHz": 6.21, "highest_NQR_line_MHz": 1.3}, "Np": {"Vzz_1e21_V_per_m2": null}, "S1": {"Vzz_1e21_V_per_m2": -1.9, "asymmetry": 0.74, "isotope": "33S", "quadrupole_coupling_size_MHz": 3.19, "highest_NQR_line_MHz": 1.73}, "S2": {"Vzz_1e21_V_per_m2": -2.25, "asymmetry": 0.8, "isotope": "33S", "quadrupole_coupling_size_MHz": 3.78, "highest_NQR_line_MHz": 2.08}, "S3": {"Vzz_1e21_V_per_m2": 1.77, "asymmetry": 0.44, "isotope": "33S", "quadrupole_coupling_size_MHz": 2.97, "highest_NQR_line_MHz": 1.53}}}, "ground_state": {"method": "r²SCAN", "program": "dft", "energy_above_hull_meV_per_atom": 68, "magnetic_order": "antiferromagnetic"}, "notes_on_the_results": {"notes": ["In 10²¹ V/m², Vzz comes out as +13.9 (asymmetry 0.55) at Np. That isn't given as a value, since the f shell may be partly filled, and this calculation can't be relied on for which of its orbitals are filled.", "The gradients are those of the magnetic state, whose order, uneven filling of the orbitals or slight distortion can give a site a gradient or an asymmetry that the structure's symmetry forbids. Where it makes a site's atoms differ, the largest is given. Vzz runs from +1.00 to +1.17 at Sc, from −2.98 to −2.86 at Sr, from +3.5 to +13.9 at Np, from −1.90 to +1.76 at S1 and from −2.25 to −1.62 at S2. An NQR line leaves out the hyperfine field of that order, which would split it.", "Where the asymmetry is near 1, Vzz's sign and axis say little.", "The remaining notes are on the crystal's structure and ground state.", "The ground state's band edges weren't searched for again with spin–orbit coupling, so its gap with that may be too wide."]}, "run_times": {"this_property": ["r²SCAN single point with electric field gradients, 2 runs (40 atoms, 48 k-points, spin-polarised): 13 to 19 min each on 32 vCPUs (Intel Xeon).", "r²SCAN single point with electric field gradients (40 atoms, 48 k-points, spin-polarised): 6.2 min on 16 vCPUs (AMD EPYC).", "Together these used 19 vCPU-hours."]}}